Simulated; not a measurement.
{"formula": "C15H13N3", "space_group": "P2_1", "property": "band gap", "method": {"name": "HSE06, without phonons or spin–orbit coupling, but for the values that name the coupling", "program": "dft", "known_error": "In our tests on crystals of molecules or rare-gas atoms, HSE06's gap was 2 to 4.6 eV narrower than our G₀W₀'s and 3.8 narrower than one measured band gap, though 0.3 above one edge of absorption."}, "notes": ["HSE06's band edges were sought on its k-mesh, at points where the ground state's bands lie at or near their edges, and where its own levels pointed to a narrower gap. So a place that symmetry doesn't fix is usually taken from those bands, and is only rough.", "Coordinates of k are in the reciprocal axes of the conventional cell."], "values": {"band_gap_eV": 4.52, "gap_type": "indirect", "valence_top_at": "zone-boundary point k = (0.5, 0, 0)", "conduction_bottom_at": "Γ", "least_direct_gap_eV": 4.62, "least_direct_gap_at": "near k = (0.17, 0, −0.13)", "band_gap_with_spin_orbit_eV": 4.52}, "structure": {"cell": {"a": 7.809, "b": 5.607, "c": 13.466, "beta": 99.9}, "sites": [["C", "2a", 0.0251, 0, 0.323], ["C", "2a", 0.052, 0.9266, 0.589], ["C", "2a", 0.1141, 0.3869, 0.3905], ["C", "2a", 0.1528, 0.1733, 0.3466], ["C", "2a", 0.1408, 0.5393, 0.6562], ["C", "2a", 0.1537, 0.9604, 0.9808], ["C", "2a", 0.1668, 0.8062, 0.9014], ["C", "2a", 0.1802, 0.7526, 0.6121], ["C", "2a", 0.2332, 0.9041, 0.0784], ["C", "2a", 0.2605, 0.5948, 0.9205], ["C", "2a", 0.3285, 0.6927, 0.0978], ["C", "2a", 0.3416, 0.5389, 0.0176], ["C", "2a", 0.3602, 0.797, 0.5901], ["C", "2a", 0.4124, 0.631, 0.1998], ["C", "2a", 0.4879, 0.4184, 0.2366], ["H", "2a", 0.0558, 0.8341, 0.2885], ["H", "2a", 0.0819, 0.0919, 0.5538], ["H", "2a", 0.0795, 0.1241, 0.9671], ["H", "2a", 0.1036, 0.8491, 0.8253], ["H", "2a", 0.2139, 0.522, 0.4094], ["H", "2a", 0.2198, 1.0228, 0.1402], ["H", "2a", 0.2404, 0.4035, 0.6728], ["H", "2a", 0.2813, 0.138, 0.3303], ["H", "2a", 0.2705, 0.4722, 0.8595], ["H", "2a", 0.3569, 0.8834, 0.5172], ["H", "2a", 0.4162, 0.3753, 0.0309], ["H", "2a", 0.4325, 0.6302, 0.5911], ["H", "2a", 0.4957, 0.7478, 0.7973], ["N", "2a", 0.4272, 0.7868, 0.2785], ["N", "2a", 0.4574, 0.9583, 0.6645], ["N", "2a", 0.4941, 0.1821, 0.6395]], "relaxed_in": "r²SCAN+rVV10", "starting_structure": "a measured one from the Crystallography Open Database"}, "ground_state": {"method": "r²SCAN+rVV10", "program": "dft", "energy_above_hull_meV_per_atom": 213, "band_gap_eV": 3.77, "magnetic_order": "none"}, "notes_on_the_results": {"notes": ["Spin–orbit coupling doesn't change the gap in r²SCAN on this structure, and so is taken not to change HSE06's.", "The remaining notes are on the crystal's structure and ground state.", "Its volume ends 7% smaller than in the measured structure from which it began. The calculation leaves out thermal and zero-point expansion."]}, "run_times": {"this_property": ["HSE06 single point with band energies (62 atoms, 12 k-points, bands at 9 k-points): 95 s on 16 vCPUs (Intel Xeon).", "r²SCAN single point, 2 runs (62 atoms): 12 s (18 k-points) and 30 s (72 k-points) on 16 vCPUs (Intel Xeon).", "r²SCAN single point with band energies, 4 runs (62 atoms, 18 k-points): from 20 s (bands at 17 k-points) to 63 s (bands at 55 k-points) on 16 vCPUs (Intel Xeon), summing to 2.2 min.", "r²SCAN+SOC single point with band energies (62 atoms, 18 k-points, with a search for the band edges over many further k-points): 2.3 min on 16 vCPUs (Intel Xeon).", "Together these used 1.8 vCPU-hours.", "Of these, the runs added for a study of the band edges with spin–orbit coupling (methods run: r²SCAN, r²SCAN+SOC) used 83 vCPU-minutes.", "A calculation may also rest on runs that weren't added for it."]}}